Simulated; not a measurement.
{"series": "Interstitial H, in a stack of amorphous SiO₂ between TiN(001) electrodes with 1.7 more O per nm², by its depth", "what_changes": "its depth", "about": "These values are gathered from the members' own records, and the series may have further members that aren't given here. A pair of members is compared in the methods that have both. The methods disagree on it if two put it in opposite orders, each by more than any stated margin, and it's otherwise too close to tell if one is within that margin. Signs are counted likewise. A percentage is null where the mean size is within the margin. Agreement between methods doesn't show that they're right.", "quantities": [{"quantity": "the formation energy at the electrode's Fermi level, with atoms from their elements, in eV", "methods_and_checks": ["Plane-wave PAW DFT, with waves that fade out about a cutoff of 510 eV and end at 561, a shifted 2×2×1 k-mesh and 0.2 eV of Gaussian smearing, extrapolated to none. The meta-GGA r²SCAN relaxed all the atoms, and so did the screened hybrid HSE06 for a defect that was put over 3.5 Å into the oxide. The other values, with the meta-GGA LAK's and the GGA PBEsol's, are single points on r²SCAN's structures. Each functional's last run had a search for lower electronic states, and a free spin unless a note says otherwise. A hybrid gives the oxide the widest gap of these, and is the least suited to the metal. Against 10 measured barriers for electrons, in stacks with stoichiometric interfaces, HSE06 was 1.34 eV off on average (42% of their size), mostly too low. That failed our check, as it did no better between like cases than predicting no change. Against 8 measured barriers for electrons, in stacks with oxidised interfaces, HSE06 was 0.80 eV off on average (25% of their size), mostly too low. That failed our check, as it did no better between like cases than predicting no change. A defect's shift of the barrier had the measured sign in 9 of 9 cases in HSE06, as a median over sites, though 7 of those medians were under 0.1 eV. No formation energy or size of a shift was checked. The members also differ in their sites' own bonding. The cell is neutral, so any charge on the defect comes from the electrodes, whose Fermi level sets it. Every value is for this cell's 8.6 × 10¹³ defects per cm², with no correction to a lone defect. Inside the oxide that density favours smaller charges, lowers a positive defect's levels and raises a negative one's. No value has vibrations or temperature."], "members": [{"member": "3.2 Å inside the electrode from interface 1", "HSE06": 2.32, "LAK": 2.36, "r²SCAN": 2.29, "PBEsol": 2.05}, {"member": "2.0 Å from the electrode's outer plane at interface 1", "HSE06": -0.25, "LAK": -0.26, "r²SCAN": -0.24, "PBEsol": -0.34}, {"member": "8.0 Å from the electrode's outer plane at interface 1, in the amorphous SiO₂", "note": "Its charge state is −1 in HSE06, LAK and r²SCAN. By a continuum model that is good to about a factor of two, with a charge of −1 its periodic copies raise the formation energy by roughly 0.3 eV, against a lone defect's between the same electrodes.", "HSE06": 1.71, "LAK": 1.44, "r²SCAN": 1.66}], "agreement": {"margin": 0.05, "all methods": {"on_each_member's_sign": {"agree": 3, "disagree": 0}, "on_each_pair's_order": {"agree": 3, "disagree": 0}}, "LAK against HSE06": {"on_each_member's_sign": {"agree": 3, "disagree": 0}, "on_each_pair's_order": {"agree": 3, "disagree": 0}, "mean_difference": -0.08, "mean_absolute_difference_as_percent_of_the_mean_size": 7.5, "mean_absolute_difference_in_changes_between_members_as_percent_of_their_mean_size": 12.1}, "r²SCAN against HSE06": {"on_each_member's_sign": {"agree": 3, "disagree": 0}, "on_each_pair's_order": {"agree": 3, "disagree": 0}, "mean_difference": -0.0233, "mean_absolute_difference_as_percent_of_the_mean_size": 2.1, "mean_absolute_difference_in_changes_between_members_as_percent_of_their_mean_size": 2.3}, "PBEsol against HSE06": {"on_each_member's_sign": {"agree": 2, "disagree": 0}, "on_each_pair's_order": {"agree": 1, "disagree": 0}, "mean_difference": -0.18, "mean_absolute_difference_as_percent_of_the_mean_size": 14.0, "mean_absolute_difference_in_changes_between_members_as_percent_of_their_mean_size": 7.0}}}, {"quantity": "the shift of the electron barrier at the nearer interface, in eV", "methods_and_checks": ["Plane-wave PAW DFT, with waves that fade out about a cutoff of 510 eV and end at 561, a shifted 2×2×1 k-mesh and 0.2 eV of Gaussian smearing, extrapolated to none. The meta-GGA r²SCAN relaxed all the atoms, and so did the screened hybrid HSE06 for a defect that was put over 3.5 Å into the oxide. The other values, with the meta-GGA LAK's and the GGA PBEsol's, are single points on r²SCAN's structures. Each functional's last run had a search for lower electronic states, and a free spin unless a note says otherwise. A hybrid gives the oxide the widest gap of these, and is the least suited to the metal. Against 10 measured barriers for electrons, in stacks with stoichiometric interfaces, HSE06 was 1.34 eV off on average (42% of their size), mostly too low. That failed our check, as it did no better between like cases than predicting no change. Against 8 measured barriers for electrons, in stacks with oxidised interfaces, HSE06 was 0.80 eV off on average (25% of their size), mostly too low. That failed our check, as it did no better between like cases than predicting no change. A defect's shift of the barrier had the measured sign in 9 of 9 cases in HSE06, as a median over sites, though 7 of those medians were under 0.1 eV. No formation energy or size of a shift was checked. The members also differ in their sites' own bonding. The cell is neutral, so any charge on the defect comes from the electrodes, whose Fermi level sets it. Every value is for this cell's 8.6 × 10¹³ defects per cm², with no correction to a lone defect. Inside the oxide that density favours smaller charges, lowers a positive defect's levels and raises a negative one's. No value has vibrations or temperature."], "members": [{"member": "3.2 Å inside the electrode from interface 1", "HSE06": -0.01, "LAK": 0.0, "r²SCAN": 0.0, "PBEsol": 0.0}, {"member": "2.0 Å from the electrode's outer plane at interface 1", "HSE06": 0.26, "LAK": 0.26, "r²SCAN": 0.26, "PBEsol": 0.24}], "agreement": {"margin": 0.02, "all methods": {"on_each_member's_sign": {"agree": 1, "disagree": 0, "too_close_to_tell": 1}, "on_each_pair's_order": {"agree": 1, "disagree": 0}}, "LAK against HSE06": {"on_each_member's_sign": {"agree": 1, "disagree": 0, "too_close_to_tell": 1}, "on_each_pair's_order": {"agree": 1, "disagree": 0}, "mean_difference": 0.005, "mean_absolute_difference_as_percent_of_the_mean_size": 3.7, "mean_absolute_difference_in_changes_between_members_as_percent_of_their_mean_size": 3.7}, "r²SCAN against HSE06": {"on_each_member's_sign": {"agree": 1, "disagree": 0, "too_close_to_tell": 1}, "on_each_pair's_order": {"agree": 1, "disagree": 0}, "mean_difference": 0.005, "mean_absolute_difference_as_percent_of_the_mean_size": 3.7, "mean_absolute_difference_in_changes_between_members_as_percent_of_their_mean_size": 3.7}, "PBEsol against HSE06": {"on_each_member's_sign": {"agree": 1, "disagree": 0, "too_close_to_tell": 1}, "on_each_pair's_order": {"agree": 1, "disagree": 0}, "mean_difference": -0.005, "mean_absolute_difference_as_percent_of_the_mean_size": 11.1, "mean_absolute_difference_in_changes_between_members_as_percent_of_their_mean_size": 11.1}}}]}